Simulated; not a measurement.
{"formula": "C14H10N4O6S", "space_group": "P-1", "property": "electric field gradients and quadrupole couplings", "method": {"name": "r²SCAN+rVV10", "program": "dft", "known_error": "In our tests on 74 crystals, 83 quadrupole couplings of various elements lay typically 10% from the measured ones, and within 25% four times in five, though small ones can be far off."}, "notes": ["The gradients are for atoms at rest. Vzz is the tensor's principal value of largest size. A coupling is the size of eQVzz/h, for the isotope's tabulated quadrupole moment Q (Stone, IAEA, INDC(NDS)-0833, 2021). A site's number counts its element's sites in the structure's order.", "Our tests had no ²H, and no ¹⁴N in a molecule. Where water or a CH₃, NH₃ or NH₄ group turns, a measured coupling is an average, and can be far smaller."], "caution": "Some of these results are doubtful; see the notes after them.", "structure": {"cell": {"a": 6.897, "b": 9.451, "c": 11.571, "alpha": 72.46, "beta": 83.69, "gamma": 83.03}, "sites": [["C", "2i", 0.0261, 0.1876, 0.4885], ["C", "2i", 0.0882, 0.1919, 0.6867], ["C", "2i", 0.1084, 0.7285, 0.2901], ["C", "2i", 0.167, 0.7511, 0.4965], ["C", "2i", 0.15, 0.1563, 0.5817], ["C", "2i", 0.1822, 0.5792, 0.1291], ["C", "2i", 0.2019, 0.4727, 0.0679], ["C", "2i", 0.2333, 0.7154, 0.3926], ["C", "2i", 0.2186, 0.9618, 0.1432], ["C", "2i", 0.235, 0.7296, 0.0865], ["C", "2i", 0.2751, 0.4831, 0.9481], ["C", "2i", 0.309, 0.8016, 0.9674], ["C", "2i", 0.3436, 0.604, 0.8595], ["C", "2i", 0.3568, 0.7463, 0.8695], ["H", "2i", 0.0969, 1.0262, 0.0917], ["H", "2i", 0.1517, 0.3654, 0.1206], ["H", "2i", 0.2171, 0.9892, 0.228], ["H", "2i", 0.2657, 0.7311, 0.5672], ["H", "2i", 0.2971, 0.1051, 0.5715], ["H", "2i", 0.2754, 0.3822, 0.9215], ["H", "2i", 0.3316, 0.9178, 0.9497], ["H", "2i", 0.3566, 0.9913, 0.0916], ["H", "2i", 0.392, 0.5868, 0.772], ["H", "2i", 0.4135, 0.8267, 0.788], ["O", "2i", -0.0136, 0.1934, 0.2935], ["O", "2i", 0.1771, 0.1893, 0.8727], ["O", "2i", 0.2704, 0.1088, 0.3652], ["O", "2i", 0.3856, 0.0891, 0.7591], ["O", "2i", 0.492, 0.6078, 0.2968], ["O", "2i", 0.4607, 0.3489, 0.5354], ["N", "2i", 0.0982, 0.1611, 0.3768], ["N", "2i", 0.2031, 0.8031, 0.1699], ["N", "2i", 0.2244, 0.1555, 0.777], ["N", "2i", 0.4337, 0.6543, 0.3845], ["S", "2i", 0.0784, 0.5387, 0.2764]], "relaxed_in": "r²SCAN+rVV10", "starting_structure": "a measured one from the Crystallography Open Database"}, "values": {"sites": {"C1": {"Vzz_1e21_V_per_m2": 2.62, "asymmetry": 0.35}, "C2": {"Vzz_1e21_V_per_m2": 2.78, "asymmetry": 0.14}, "C3": {"Vzz_1e21_V_per_m2": 2.02, "asymmetry": 0.81}, "C4": {"Vzz_1e21_V_per_m2": 4.14, "asymmetry": 0.21}, "C5": {"Vzz_1e21_V_per_m2": 4.38, "asymmetry": 0.22}, "C6": {"Vzz_1e21_V_per_m2": -2.43, "asymmetry": 0.65}, "C7": {"Vzz_1e21_V_per_m2": 2.98, "asymmetry": 0.31}, "C8": {"Vzz_1e21_V_per_m2": 2.71, "asymmetry": 0.13}, "C9": {"Vzz_1e21_V_per_m2": 3.78, "asymmetry": 0.21}, "C10": {"Vzz_1e21_V_per_m2": 2.73, "asymmetry": 0.85}, "C11": {"Vzz_1e21_V_per_m2": 3.91, "asymmetry": 0.24}, "C12": {"Vzz_1e21_V_per_m2": 2.62, "asymmetry": 0.55}, "C13": {"Vzz_1e21_V_per_m2": 3.48, "asymmetry": 0.17}, "C14": {"Vzz_1e21_V_per_m2": 4.29, "asymmetry": 0.14}, "H1": {"Vzz_1e21_V_per_m2": 2.7, "asymmetry": 0.08, "isotope": "2H", "quadrupole_coupling_size_MHz": 0.187, "highest_NQR_line_MHz": 0.144}, "H2": {"Vzz_1e21_V_per_m2": 2.67, "asymmetry": 0.09, "isotope": "2H", "quadrupole_coupling_size_MHz": 0.184, "highest_NQR_line_MHz": 0.142}, "H3": {"Vzz_1e21_V_per_m2": 2.69, "asymmetry": 0.1, "isotope": "2H", "quadrupole_coupling_size_MHz": 0.186, "highest_NQR_line_MHz": 0.144}, "H4": {"Vzz_1e21_V_per_m2": 2.84, "asymmetry": 0.01, "isotope": "2H", "quadrupole_coupling_size_MHz": 0.197, "highest_NQR_line_MHz": 0.148}, "H5": {"Vzz_1e21_V_per_m2": 2.82, "asymmetry": 0.01, "isotope": "2H", "quadrupole_coupling_size_MHz": 0.195, "highest_NQR_line_MHz": 0.146}, "H6": {"Vzz_1e21_V_per_m2": 2.69, "asymmetry": 0.06, "isotope": "2H", "quadrupole_coupling_size_MHz": 0.186, "highest_NQR_line_MHz": 0.142}, "H7": {"Vzz_1e21_V_per_m2": 2.79, "asymmetry": 0.08, "isotope": "2H", "quadrupole_coupling_size_MHz": 0.192, "highest_NQR_line_MHz": 0.148}, "H8": {"Vzz_1e21_V_per_m2": 2.82, "asymmetry": 0.08, "isotope": "2H", "quadrupole_coupling_size_MHz": 0.195, "highest_NQR_line_MHz": 0.15}, "H9": {"Vzz_1e21_V_per_m2": 2.77, "asymmetry": 0.07, "isotope": "2H", "quadrupole_coupling_size_MHz": 0.192, "highest_NQR_line_MHz": 0.147}, "H10": {"Vzz_1e21_V_per_m2": 2.73, "asymmetry": 0.06, "isotope": "2H", "quadrupole_coupling_size_MHz": 0.188, "highest_NQR_line_MHz": 0.144}, "O1": {"Vzz_1e21_V_per_m2": -21.2, "asymmetry": 0.86, "isotope": "17O", "quadrupole_coupling_size_MHz": 13.1, "highest_NQR_line_MHz": 3.55}, "O2": {"Vzz_1e21_V_per_m2": -21.5, "asymmetry": 0.83, "isotope": "17O", "quadrupole_coupling_size_MHz": 13.3, "highest_NQR_line_MHz": 3.62}, "O3": {"Vzz_1e21_V_per_m2": -21.3, "asymmetry": 0.84, "isotope": "17O", "quadrupole_coupling_size_MHz": 13.2, "highest_NQR_line_MHz": 3.59}, "O4": {"Vzz_1e21_V_per_m2": -20.8, "asymmetry": 0.91, "isotope": "17O", "quadrupole_coupling_size_MHz": 12.9, "highest_NQR_line_MHz": 3.46}, "O5": {"Vzz_1e21_V_per_m2": -21.7, "asymmetry": 0.77, "isotope": "17O", "quadrupole_coupling_size_MHz": 13.4, "highest_NQR_line_MHz": 3.69}, "O6": {"Vzz_1e21_V_per_m2": -20.9, "asymmetry": 0.85, "isotope": "17O", "quadrupole_coupling_size_MHz": 13.0, "highest_NQR_line_MHz": 3.51}, "N1": {"Vzz_1e21_V_per_m2": -1.97, "asymmetry": 0.64, "Vzz_axis": "at 61° to its shortest bond (to O)", "isotope": "14N", "quadrupole_coupling_size_MHz": 0.972, "highest_NQR_line_MHz": 0.885}, "N2": {"Vzz_1e21_V_per_m2": -8.8, "asymmetry": 0.2, "Vzz_axis": "at 85° to its shortest bond (to C)", "isotope": "14N", "quadrupole_coupling_size_MHz": 4.35, "highest_NQR_line_MHz": 3.48}, "N3": {"Vzz_1e21_V_per_m2": -1.86, "asymmetry": 0.79, "Vzz_axis": "at 60° to its shortest bond (to O)", "isotope": "14N", "quadrupole_coupling_size_MHz": 0.918, "highest_NQR_line_MHz": 0.871}, "N4": {"Vzz_1e21_V_per_m2": -1.75, "asymmetry": 0.61, "Vzz_axis": "at 61° to its shortest bond (to O)", "isotope": "14N", "quadrupole_coupling_size_MHz": 0.864, "highest_NQR_line_MHz": 0.78}, "S": {"Vzz_1e21_V_per_m2": -21.1, "asymmetry": 0.78, "isotope": "33S", "quadrupole_coupling_size_MHz": 35.4, "highest_NQR_line_MHz": 19.5}}}, "ground_state": {"method": "r²SCAN+rVV10", "program": "dft", "energy_above_hull_meV_per_atom": 536, "magnetic_order": "none"}, "notes_on_the_results": {"notes": ["By Löwdin's projections, N1's p orbital along the axis of Vzz holds 1.13 electrons, and the two across it 1.07 each on average; N2's p orbital along the axis of Vzz holds 1.53 electrons, and the two across it 1.16 each on average; N3's p orbital along the axis of Vzz holds 1.12 electrons, and the two across it 1.07 each on average. These counts move charge from anions to cations, so they compare only between sites with like neighbours, and to about 0.03 electron. In our tests such counts followed large changes of a gradient, but not always those of about 10%.", "Where the asymmetry is near 1, Vzz's sign and axis say little.", "The remaining notes are on the crystal's structure and ground state.", "Its volume ends 6% smaller than in the measured structure from which it began. The calculation leaves out thermal and zero-point expansion.", "In our tests on crystals of molecules, so narrow a gap in r²SCAN+rVV10 was typically 25 to 40% narrower than HSE06's, which may itself be too narrow."]}, "run_times": {"this_property": ["r²SCAN+rVV10 single point with electric field gradients (70 atoms, 60 k-points): 45 s on 16 vCPUs (Intel Xeon).", "r²SCAN+rVV10 single point (70 atoms, 60 k-points): 72 s on 16 vCPUs (Intel Xeon).", "Together these used 31 vCPU-minutes."]}}